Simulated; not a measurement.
{"material": "amorphous SiO₂/largely crystalline HfO₂ with an oxide layer of 75% Pr and 25% Ba", "family": "dipole layers between amorphous silica and largely crystalline hafnia", "design": {"dopant": "Ba", "codopant": "Pr", "share": 75}, "added_cations_1e14_per_cm2": {"Ba": 1.81, "Pr": 5.44}, "method": "Learned potentials made this structure. NEP89 quenched the two films, and PET-MAD relaxed them, and then, with every mass set to 25 u, melted the middle of the stack at 5000 K, held it at 3200 K for 4.5 ps, cooled it to 1400 K in 9 ps and then to 100 K, and relaxed it. r²SCAN in our DFT code at 500 eV (PAW, Γ point, dipole correction) then relaxed it for up to 12 steps, towards 0.12 eV/Å. Atoms tagged 0 stayed where the potentials put them, and those tagged 2 moved as one body. The undoped stacks' and crystalline oxides' values were calculated beforehand in our DFT code, with the same PAW files. A threshold shift is the vacuum step of a blank, which is the same stack with a layer of HfO₂, less this stack's. The learned potential is poor for open 4f shells, so it melted La in place of Pr, and only the DFT relaxation tells the two apart. There Pr is trivalent, with its 4f electrons held in the core, so their levels are left out of the gap.", "check_against_measurements": "This method missed its check: for six elements, differences between mean shifts were 0.32 V off, where 0.25 was allowed and predicting no change gives 0.44. That supports a large change's direction, and not its size. The other quantities are unchecked. No measured shift was compared for Ba. No measured shift was compared for Pr.", "limits": "There is no silicon channel, gate metal or fixed charge, and the layer was put at the interface by hand. The potentials have no explicit long-range electrostatics. PET-MAD's energies favour large dipoles more than r²SCAN's do, so it probably exaggerates differences between layers. The slab's free faces can set its gap. The melt's height is fixed by an assumed volume for each oxide, which the added thickness mostly repeats.", "note": "This is one small glass. Its step scatters from glass to glass by 0.6 to 1.2 V, depending on the layer, so only the mean of many is a prediction. A state's shares are as our DFT code divides it among the atoms, and another division would give other shares.", "caution": "Some of these results are doubtful; see the notes after them.", "zero_of_the_shifts": "The blank only adds HfO₂ to HfO₂, which should shift nothing, yet its vacuum step lies 0.26 ± 0.05 V from that of the stack with no layer, for an unknown cause. So the zero of these shifts is unsure by about that much, and those from the blank were mostly more negative than the measured ones.", "threshold_shift_of_all_cells_V": {"mean": -0.905, "standard_error": 0.081, "cells": 128, "mean_from_the_stack_with_no_layer": -0.641}, "r2SCAN": {"vacuum_step_hafnia_less_silica_eV": 1.073, "slab_gap_eV": 2.975, "highest_filled_state_shares": {"Si": 0.0, "O": 0.93, "Hf": 0.04, "Pr": 0.03, "Ba": 0.0}, "lowest_empty_state_shares": {"Si": 0.22, "O": 0.72, "Hf": 0.0, "Pr": 0.06, "Ba": 0.0}, "threshold_shift_V": -2.99, "largest_force_left_eV_per_angstrom": 0.112, "dopants": {"Ba": {"effective_coordination_number": 5.16, "oxygen_bond_angstrom": 2.688, "share_of_its_oxygens_on_Si": 0.83, "share_of_its_oxygens_on_Hf": 0.33}, "Pr": {"effective_coordination_number": 5.24, "oxygen_bond_angstrom": 2.385, "share_of_its_oxygens_on_Si": 0.44, "share_of_its_oxygens_on_Hf": 0.69}}, "Si_O_Si_bridges": 41, "oxygens_on_one_Si": 14, "O_O_bonds": 0}, "structure_from_the_learned_potentials": {"cell_angstrom": [10.5, 10.5, 29.0], "elements": "Si Si O O Si O Si O O O O O Si O O O Si O O O O Si O O Si O O O O O Si O O O O O O Si O O Si O O O Si O O O O O O Si O Si O O O Si O Si Si O Si Si Si Si Si O Si O Si O O O O Hf O Hf O O Hf O O Hf Hf Hf O Hf Hf O Hf O O O O O O O O Hf Hf O O O Hf Hf O Hf O O O O O Hf O O Hf Hf O O O Hf O O O O O Hf O O O Hf Hf O O O O Hf Hf Hf O O O O Pr O O Pr O Ba Pr O O O Pr O Pr Ba Pr O O O O", "tags": "1110110010101001010011110011100110001110111001110010000001111010000001102221222211111211211112222121222122122211211222111121112111222122112121211111111111111111111", "positions_angstrom": [[9.511, 6.961, 11.332], [0.318, 4.322, 11.564], [9.603, 7.645, 9.833], [8.092, 8.083, 7.608], [0.148, 2.515, 8.955], [8.194, 6.05, 11.259], [3.524, 4.917, 7.633], [3.116, 3.634, 6.689], [2.812, 1.014, 10.24], [4.098, 6.416, 5.142], [10.354, 2.155, 14.081], [0.769, 2.7, 5.712], [5.03, 9.584, 12.191], [2.774, 8.664, 6.112], [2.64, 6.227, 7.274], [7.504, 1.522, 9.671], [5.498, 5.743, 5.774], [0.048, 3.693, 10.081], [1.29, 6.825, 5.186], [4.812, 10.078, 5.706], [5.594, 8.076, 12.087], [5.092, 6.578, 11.686], [5.444, 5.473, 12.783], [5.032, 10.144, 10.608], [6.309, 0.128, 5.9], [5.06, 5.32, 7.28], [5.833, 10.213, 13.474], [3.497, 6.665, 11.34], [3.154, 4.811, 9.162], [6.863, 2.955, 7.343], [2.055, 2.389, 6.669], [5.013, 1.762, 8.98], [1.861, 9.773, 14.551], [10.346, 6.828, 7.527], [1.585, 2.335, 8.227], [8.13, 5.674, 8.621], [9.658, 7.828, 12.618], [7.256, 2.362, 11.08], [5.97, 2.182, 11.994], [6.619, 6.899, 5.718], [1.348, 0.239, 10.525], [1.504, 9.221, 10.039], [0.132, 1.097, 9.786], [3.594, 10.123, 8.141], [2.75, 7.057, 5.881], [7.128, 3.857, 10.362], [5.842, 6.148, 10.224], [5.918, 0.509, 15.963], [6.418, 1.572, 5.14], [9.166, 7.465, 5.286], [8.609, 2.064, 11.922], [3.431, 10.082, 6.534], [10.021, 4.987, 5.775], [7.791, 7.989, 6.0], [2.642, 0.963, 6.17], [6.151, 4.342, 5.166], [6.517, 0.387, 7.485], [2.348, 0.182, 13.302], [1.366, 5.383, 14.493], [4.143, 0.448, 9.486], [9.073, 2.81, 13.294], [9.66, 3.036, 7.696], [7.286, 5.419, 10.065], [9.029, 7.041, 8.447], [10.364, 6.546, 5.916], [6.956, 3.012, 5.71], [6.589, 1.735, 8.37], [8.534, 3.008, 5.313], [9.867, 3.431, 6.121], [2.874, 1.637, 13.788], [6.487, 9.754, 15.003], [7.341, 9.453, 5.447], [6.003, 7.452, 23.853], [8.396, 9.201, 21.846], [3.196, 0.451, 23.801], [5.604, 3.944, 18.201], [5.674, 2.202, 22.042], [9.813, 0.448, 22.331], [6.003, 0.452, 23.854], [3.146, 9.203, 21.844], [10.314, 7.429, 17.89], [9.689, 2.122, 18.173], [1.708, 3.683, 19.294], [3.15, 2.24, 19.745], [1.644, 3.33, 14.358], [7.147, 9.201, 23.431], [7.034, 7.382, 19.927], [8.283, 2.344, 19.719], [4.561, 7.452, 22.327], [9.63, 4.24, 12.678], [0.313, 0.079, 18.75], [1.677, 0.892, 19.756], [1.63, 3.739, 12.256], [5.674, 5.701, 22.041], [3.145, 2.203, 21.844], [0.754, 0.448, 23.857], [3.145, 5.705, 21.844], [3.867, 9.739, 17.404], [8.444, 3.953, 23.805], [8.039, 5.677, 19.643], [1.899, 5.699, 23.432], [6.003, 3.953, 23.855], [0.424, 9.2, 22.044], [0.792, 0.306, 16.838], [7.148, 5.701, 23.432], [1.899, 2.199, 23.432], [9.291, 5.592, 17.971], [7.148, 2.201, 23.432], [0.753, 3.95, 23.86], [3.194, 3.951, 23.8], [9.213, 9.177, 18.102], [6.024, 3.756, 16.247], [8.395, 2.203, 21.847], [2.621, 5.419, 16.246], [4.028, 5.347, 17.699], [3.195, 7.452, 23.803], [9.811, 7.449, 22.332], [4.562, 3.953, 22.327], [9.228, 0.416, 20.154], [9.548, 3.976, 20.08], [7.006, 3.949, 19.84], [0.188, 3.987, 18.137], [0.423, 5.7, 22.045], [3.448, 3.926, 15.036], [1.27, 5.88, 17.751], [6.844, 1.958, 18.354], [0.423, 2.2, 22.047], [2.15, 9.22, 16.57], [4.31, 3.947, 20.145], [8.076, 10.035, 14.885], [0.755, 7.449, 23.856], [1.9, 9.198, 23.431], [9.811, 3.949, 22.332], [9.626, 7.395, 20.032], [8.444, 7.452, 23.806], [8.445, 0.45, 23.804], [4.551, 0.735, 20.046], [5.268, 0.6, 18.119], [4.563, 0.453, 22.329], [8.102, 9.017, 19.796], [5.674, 9.202, 22.041], [4.157, 2.334, 17.943], [8.395, 5.704, 21.847], [6.658, 5.714, 18.042], [1.053, 7.528, 13.929], [0.402, 5.967, 11.254], [0.271, 7.972, 16.039], [9.137, 1.096, 15.938], [6.136, 8.288, 15.553], [6.938, 5.878, 14.95], [2.079, 7.076, 9.687], [3.466, 9.709, 12.596], [2.889, 7.37, 15.899], [1.052, 3.577, 16.345], [2.699, 5.885, 19.696], [1.337, 8.714, 18.441], [5.326, 7.655, 18.154], [3.999, 3.591, 11.172], [5.386, 2.42, 14.601], [7.909, 2.912, 14.387], [6.556, 9.675, 18.73], [1.182, 0.321, 12.15], [4.308, 7.357, 20.136]]}, "structure_after_r2SCAN": {"cell_angstrom": [10.5, 10.5, 29.0], "elements": "Si Si O O Si O Si O O O O O Si O O O Si O O O O Si O O Si O O O O O Si O O O O O O Si O O Si O O O Si O O O O O O Si O Si O O O Si O Si Si O Si Si Si Si Si O Si O Si O O O O Hf O Hf O O Hf O O Hf Hf Hf O Hf Hf O Hf O O O O O O O O Hf Hf O O O Hf Hf O Hf O O O O O Hf O O Hf Hf O O O Hf O O O O O Hf O O O Hf Hf O O O O Hf Hf Hf O O O O Pr O O Pr O Ba Pr O O O Pr O Pr Ba Pr O O O O", "tags": "1110110010101001010011110011100110001110111001110010000001111010000001102221222211111211211112222121222122122211211222111121112111222122112121211111111111111111111", "positions_angstrom": [[9.517, 6.975, 11.307], [0.319, 4.324, 11.463], [9.578, 7.675, 9.815], [8.092, 8.083, 7.608], [0.134, 2.493, 8.932], [8.185, 6.079, 11.261], [3.524, 4.917, 7.633], [3.116, 3.634, 6.689], [2.81, 1.006, 10.176], [4.098, 6.416, 5.142], [10.533, 2.106, 13.94], [0.769, 2.7, 5.712], [5.084, 9.576, 12.026], [2.774, 8.664, 6.112], [2.64, 6.227, 7.274], [7.527, 1.505, 9.638], [5.498, 5.743, 5.774], [-0.038, 3.687, 10.011], [1.29, 6.825, 5.186], [4.812, 10.078, 5.706], [5.673, 8.082, 11.911], [5.104, 6.594, 11.595], [5.464, 5.489, 12.675], [5.114, 10.182, 10.474], [6.309, 0.128, 5.9], [5.06, 5.32, 7.28], [5.863, 10.246, 13.273], [3.505, 6.754, 11.278], [3.138, 4.805, 9.152], [6.863, 2.955, 7.343], [2.055, 2.389, 6.669], [5.006, 1.806, 8.933], [2.016, 9.924, 14.347], [10.346, 6.828, 7.527], [1.585, 2.335, 8.227], [8.13, 5.674, 8.621], [9.765, 7.83, 12.574], [7.362, 2.362, 11.042], [6.081, 2.213, 11.962], [6.619, 6.899, 5.718], [1.348, 0.199, 10.396], [1.507, 9.196, 9.88], [0.111, 1.048, 9.69], [3.594, 10.123, 8.141], [2.75, 7.057, 5.881], [7.218, 3.85, 10.326], [5.838, 6.108, 10.138], [6.12, 0.582, 15.691], [6.418, 1.572, 5.14], [9.166, 7.465, 5.286], [8.739, 2.037, 11.818], [3.431, 10.082, 6.534], [10.021, 4.987, 5.775], [7.791, 7.989, 6.0], [2.642, 0.963, 6.17], [6.151, 4.342, 5.166], [6.517, 0.387, 7.485], [2.46, 0.253, 13.054], [1.584, 5.471, 14.097], [4.152, 0.48, 9.437], [9.217, 2.732, 13.216], [9.66, 3.036, 7.696], [7.302, 5.417, 10.06], [9.029, 7.041, 8.447], [10.364, 6.546, 5.916], [6.956, 3.012, 5.71], [6.589, 1.735, 8.37], [8.534, 3.008, 5.313], [9.867, 3.431, 6.121], [3.052, 1.712, 13.393], [6.596, 9.786, 14.747], [7.341, 9.453, 5.447], [6.112, 7.687, 23.429], [8.505, 9.436, 21.422], [3.305, 0.686, 23.376], [5.744, 4.138, 17.834], [5.784, 2.437, 21.618], [9.922, 0.683, 21.907], [6.112, 0.687, 23.429], [3.255, 9.438, 21.419], [10.429, 7.594, 17.48], [9.794, 2.343, 17.753], [1.822, 3.876, 18.911], [3.269, 2.475, 19.335], [1.79, 3.392, 14.11], [7.256, 9.436, 23.006], [7.167, 7.595, 19.508], [8.422, 2.55, 19.304], [4.67, 7.687, 21.902], [9.691, 4.217, 12.632], [0.532, 0.174, 18.473], [1.837, 1.095, 19.43], [1.674, 3.721, 12.009], [5.784, 5.936, 21.617], [3.254, 2.438, 21.42], [0.863, 0.683, 23.432], [3.254, 5.94, 21.42], [4.028, 9.867, 17.078], [8.553, 4.188, 23.381], [8.164, 5.888, 19.232], [2.008, 5.934, 23.007], [6.112, 4.188, 23.431], [0.533, 9.435, 21.619], [1.016, 0.449, 16.586], [7.257, 5.936, 23.007], [2.008, 2.434, 23.007], [9.404, 5.787, 17.526], [7.257, 2.436, 23.007], [0.862, 4.185, 23.435], [3.303, 4.186, 23.375], [9.36, 9.41, 17.656], [6.184, 3.974, 15.898], [8.504, 2.438, 21.423], [2.761, 5.535, 15.886], [4.18, 5.56, 17.307], [3.304, 7.687, 23.378], [9.92, 7.684, 21.907], [4.671, 4.188, 21.903], [9.377, 0.622, 19.738], [9.672, 4.211, 19.66], [7.146, 4.161, 19.435], [0.295, 4.177, 17.769], [0.532, 5.935, 21.62], [3.595, 3.953, 14.727], [1.395, 6.064, 17.362], [6.952, 2.136, 18.002], [0.532, 2.435, 21.622], [2.326, 9.331, 16.286], [4.435, 4.175, 19.707], [8.179, 9.931, 14.553], [0.864, 7.684, 23.432], [2.009, 9.433, 23.006], [9.92, 4.184, 21.908], [9.735, 7.614, 19.586], [8.554, 7.687, 23.382], [8.554, 0.685, 23.38], [4.67, 0.951, 19.673], [5.391, 0.77, 17.802], [4.672, 0.688, 21.904], [8.242, 9.225, 19.382], [5.783, 9.437, 21.616], [4.288, 2.509, 17.524], [8.504, 5.939, 21.422], [6.808, 5.906, 17.622], [1.346, 7.672, 13.613], [0.388, 5.958, 11.127], [0.4, 8.136, 15.653], [9.271, 0.942, 15.739], [6.164, 8.352, 15.317], [7.2, 5.995, 14.806], [2.035, 7.011, 9.637], [3.498, 9.668, 12.365], [2.999, 7.497, 15.505], [1.246, 3.774, 16.022], [2.856, 6.082, 19.266], [1.482, 8.807, 18.128], [5.494, 7.847, 17.78], [4.081, 3.598, 11.163], [5.529, 2.464, 14.404], [8.061, 2.739, 14.307], [6.706, 9.864, 18.329], [1.191, 0.266, 12.012], [4.415, 7.602, 19.73]]}, "notes_on_the_results": {"known_limit": "Where our DFT code holds a lanthanide's 4f shell in the core, it uses pslibrary's PAW files with an added f projector. That projector was set by agreement with VASP, so a repeat in VASP isn't wholly independent. "}, "run_times": ["melt and quench of 2 cells with the learned potential PET-MAD, 64 runs (163 atoms): 4,009 to 5,451 s each on 4 vCPUs (AMD EPYC).", "r²SCAN relaxation in our DFT code, 128 runs (163 atoms): 138 to 1,197 s each on 16 vCPUs (AMD EPYC, Intel Xeon).", "HSE06 single point in our DFT code, 4 runs (163 atoms): 580 to 788 s each on 16 vCPUs (AMD EPYC)."]}